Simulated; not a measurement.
{"film": "amorphous Ga₂O₃", "defect": "one H in an oxygen vacancy", "method": "Plane-wave PAW DFT in VASP 6.6.1, with the potentials In_d, Ga_d_GW, Zn, O and H, at 450 eV, in a periodic amorphous cell of about 72 metal atoms, made self-consistent at the one k-point (¼, ¼, ¼). Each run begins with a rough one in PBEsol, which in a charged cell gives a BRMIX warning, as it starts from neutral atoms. Every run is a single point at a structure that r²SCAN relaxed in our DFT code, in a cell that a learned potential had quenched. A defect's structure is a minimum from a search about one site. It needn't be the lowest there, nor its charge the stable one. The cell has one defect for about 100 O, and a uniform background cancels any charge. Its O are matched to the perfect film's by the least movement, which also names any vacant site, and a distance from the defect is from the nearest of that site and its H. r²SCAN and LAK are meta-GGAs, and HSE06 is a screened hybrid. A quadrupole coupling, as NMR sees it, is C_Q = eQV_zz/h, where V_zz is the largest principal value in size of the electric field gradient at the nucleus, with the atoms at rest and no spin. η is that tensor's asymmetry, from 0 to 1, and near 1 the sign of C_Q means little. Q is 2.85783 for ²H, −25.58 for ¹⁷O, 772 for ¹¹⁵In, 107 for ⁷¹Ga and 122 for ⁶⁷Zn, in mb (Pyykkö, Mol. Phys. 116, 1328, 2018), the last good to 8%. The cores are frozen, so their polarisation is left out. The atoms described are any H, any hydroxyl's O, the nearest metal to any H on metal and, where electrons are trapped, the nearby metal or pair of metals whose spheres gain most s electrons in r²SCAN. Beside an H, those must also match the metals that hold the electrons in our DFT code. If that leaves no O or no metal, the most changed one is added, which is that within 4 Å whose 1s level the defect moves most, up or down. In, Ga and Zn count as bonded to O within 2.65, 2.35 and 2.5 Å, and to H within 2.45, 2.2 and 2.25, and H to O within 1.3.", "film's_making": "The film is modelled by 8 cubic, periodic and stoichiometric cells of 180 atoms, with no surface and no hydrogen of their own. A learned potential cooled each from a melt, at 10 K/ps from 1,900 to 700 K, at no pressure. r²SCAN relaxed the cells to zero pressure, though a cube keeps a shear stress of about 1 GPa, and aged them: it put a vacancy (neutral, and +2) or a proton at each O, or a hydride beside each metal atom, relaxed, undid that and relaxed again, and kept any form that was over 0.04 eV lower with no O–O or metal–metal bond. A wider search can still find lower ones. A sputtered or ALD film isn't made so, and its structure may differ.", "known_errors": "Against PySCF's r²SCAN with all electrons in 11 small molecules, the gradients at In, Ga and Zn were on average 10 to 12% too small with the usual potentials, and 2 to 4% with semicore ones, which free the next s and p shells. With either they were about 4% too small at O, and 3% too large at H. In four cells of amorphous InGaZnO₄, semicore potentials raised In's by 10%, Ga's by 9% and Zn's by 4%. No value here is corrected for that. In five defects' cells with the usual potentials, a cutoff of 600 eV or four k-points moved an element's in r²SCAN by under 1% on average. No larger cell was tried, and no second code has repeated a film.", "lab_check": "Against seven measured couplings of Zn, Ga and O in crystalline oxides and hydroxides, r²SCAN's median miss was 20%, which misses our bar of 15%, LAK's 20% and HSE06's 18%. r²SCAN's were 20 to 26% too small at three Ga, 43% at the one Zn, and up to 17% too large at three O. With semicore potentials, which we tried afterwards, its median miss was 18%. We found none at In or H, or in a film.", "series": "Quadrupole couplings: single H atoms in oxygen vacancies in amorphous Ga₂O₃", "cell": {"name": "cell 3, site 104", "atoms_with_no_defect": "Ga72 O108", "side_Å": 12.74, "film's_density_g/cm³": 5.26}, "charge": "−1", "hydrogen_is": "H on metal", "metals_about_the_vacant_site_in_the_perfect_film": "Ga3", "atoms_within_4_Å_of_the_defect_or_described_below,_by_their_numbers_in_this_cell,_xyz_in_Å": "the vacant site: 0.07 -0.18 0.34; H 179: 0.00 0.00 0.00; Ga 22: -0.30 -1.22 -0.93; Ga 7: 1.47 -0.97 1.39; Ga 6: -0.88 1.28 1.62; O 171: 0.61 0.62 2.62; O 85: 1.43 -2.15 -0.28; O 80: 0.56 2.45 0.79; O 90: -2.01 -0.47 -1.66; O 175: -1.87 -0.41 2.14; O 118: -2.11 1.63 0.17; O 158: 0.13 1.31 -2.34; Ga 24: -0.48 -1.66 2.55; Ga 39: 0.54 2.60 -1.07; O 116: 2.93 0.09 0.73; O 87: 0.61 -1.25 -2.62; O 166: -1.23 -2.86 -0.92; Ga 17: -3.31 0.22 -0.41; Ga 27: -1.52 0.67 -3.10; Ga 61: 3.38 0.84 -0.93; O 120: 2.45 2.42 -1.41; O 176: 2.51 -2.36 2.17; Ga 60: 1.54 0.38 -3.40; O 73: -0.62 -3.51 1.95; O 104: 2.99 -0.41 -2.25; Ga 16: 2.07 -2.46 -2.10; O 130: -3.57 -1.75 -0.09", "about_this_form": ["Its H is bonded as at charge +1, and metals nearby trap the two further electrons. Except in Ga-rich films with no In, such forms nearly always lie over their site's form at +1 in HSE06, even with the Fermi level at the conduction edge."], "nuclei": [{"nucleus": "²H of atom 179", "is": "an H on metal", "neighbours_(and_how_many_O_each_metal_has)": "Ga at 1.57 Å (4 O); nearest O at 2.60 and 2.63 Å", "C_Q_MHz": {"r²SCAN": 0.077, "LAK": 0.08, "HSE06": 0.078}, "η": {"r²SCAN": 0.12, "LAK": 0.12, "HSE06": 0.12}}, {"nucleus": "¹⁷O of atom 171", "is": "the most changed O within 4 Å", "neighbours_(and_how_many_O_each_metal_has)": "Ga at 1.79 Å (4 O), Ga at 1.91 Å (5 O), Ga at 2.19 Å (4 O)", "from_the_defect_Å": 2.47, "in_the_perfect_film": "Ga at 1.85 Å (4 O), Ga at 1.94 Å (4 O), Ga at 1.99 Å (5 O)", "moved_from_there_Å": 0.72, "in_the_perfect_film_in_r²SCAN": {"C_Q_MHz": -4.86, "η": 0.99}, "C_Q_MHz": {"r²SCAN": 5.43, "LAK": 5.21, "HSE06": 5.55}, "η": {"r²SCAN": 0.65, "LAK": 0.67, "HSE06": 0.7}}, {"nucleus": "⁷¹Ga of atom 22", "is": "the nearest metal to an H on metal", "neighbours": "O at 1.89, 1.92, 2.01 and 2.07 Å; H at 1.57 Å; nearest metal Ga at 2.92 Å", "from_the_defect_Å": 1.57, "in_the_perfect_film": "O at 1.81, 1.86, 1.92, 1.94 and 2.10 Å; nearest metal Ga at 2.92 Å", "moved_from_there_Å": 0.15, "in_the_perfect_film_in_r²SCAN": {"C_Q_MHz": -17.1, "η": 0.13}, "C_Q_MHz": {"r²SCAN": -26.4, "LAK": -26.5, "HSE06": -27.0}, "η": {"r²SCAN": 0.26, "LAK": 0.25, "HSE06": 0.26}}, {"nucleus": "⁷¹Ga of atom 24", "is": "a metal with a share of the trapped electrons", "neighbours": "O at 1.92, 1.95 and 1.97 Å; nearest metal Ga at 2.36 Å", "from_the_defect_Å": 2.71, "in_the_perfect_film": "O at 1.83, 1.87, 1.88 and 1.94 Å; nearest metal Ga at 2.89 Å", "moved_from_there_Å": 0.37, "s_electrons_gained_in_r²SCAN": 0.16, "in_the_perfect_film_in_r²SCAN": {"C_Q_MHz": 20.8, "η": 0.76}, "C_Q_MHz": {"r²SCAN": 18.9, "LAK": -20.1, "HSE06": 20.0}, "η": {"r²SCAN": 0.93, "LAK": 0.98, "HSE06": 0.97}}, {"nucleus": "⁷¹Ga of atom 7", "is": "a metal with a share of the trapped electrons", "neighbours": "O at 1.90, 1.93, 2.05 and 2.19 Å; nearest metal Ga at 2.36 Å", "from_the_defect_Å": 1.92, "in_the_perfect_film": "O at 1.84, 1.87, 1.89, 1.99 and 1.99 Å; nearest metal Ga at 2.85 Å", "moved_from_there_Å": 0.36, "s_electrons_gained_in_r²SCAN": 0.13, "in_the_perfect_film_in_r²SCAN": {"C_Q_MHz": -17.0, "η": 0.4}, "C_Q_MHz": {"r²SCAN": -29.4, "LAK": -31.1, "HSE06": -31.0}, "η": {"r²SCAN": 0.63, "LAK": 0.6, "HSE06": 0.61}}], "other_atoms_within_4_Å": {"columns": "the atom (and its neighbours), its distance from the defect in Å, C_Q in MHz in the perfect film in r²SCAN, the same here in r²SCAN, LAK and HSE06, and η here in r²SCAN", "rows": ["Ga 6 (5 O) 2.16 -12.5 -17.2 -17.6 -18.1 0.38", "O 85 (Ga4) 2.48 3.40 4.03 3.77 4.16 0.07", "O 80 (Ga3) 2.63 7.04 6.73 6.40 6.89 0.43", "O 90 (Ga4) 2.65 3.86 3.13 3.00 3.23 0.36", "O 175 (Ga3) 2.65 5.91 5.31 4.98 5.47 0.44", "O 118 (Ga3) 2.67 3.07 3.97 3.78 4.08 0.47", "O 158 (Ga3) 2.68 5.96 5.81 5.52 5.96 0.59", "Ga 39 (4 O) 2.86 24.8 27.1 27.0 27.7 0.60", "O 116 (Ga3) 2.90 5.80 6.45 6.08 6.66 0.36", "O 87 (Ga4) 2.96 2.23 2.17 -2.13 2.17 0.99", "O 166 (Ga3) 3.24 5.21 4.86 4.60 5.03 0.49", "Ga 17 (5 O) 3.35 20.9 25.5 25.6 26.0 0.44", "Ga 27 (5 O) 3.52 -15.7 -18.8 -18.9 -19.4 0.75", "Ga 61 (4 O) 3.60 2.2 4.1 4.1 4.2 0.78", "O 120 (Ga3) 3.72 7.34 7.39 7.14 7.47 0.28", "O 176 (Ga3) 3.75 -3.49 3.45 3.24 3.54 0.69", "Ga 60 (6 O, was 5 O) 3.75 22.3 22.5 22.8 23.0 0.13", "O 73 (Ga3) 3.76 5.79 6.08 5.77 6.29 0.17", "O 104 (Ga4, was Ga3) 3.77 -3.33 -3.26 -3.08 -3.37 0.75", "Ga 16 (6 O, was 5 O) 3.84 29.8 28.6 29.0 29.5 0.06", "O 130 (Ga3) 3.98 4.75 4.44 4.17 4.58 0.56"]}, "run_times": ["r²SCAN ground state, with core levels and field gradients, in VASP, 2 runs (180 atoms): 475 to 501 s each on 16 vCPUs (Intel Xeon).", "LAK ground state, with core levels and field gradients, in VASP (180 atoms): 731 s on 16 vCPUs (AMD EPYC).", "HSE06 ground state, with core levels and field gradients, in VASP (180 atoms): 3,432 s on 16 vCPUs (AMD EPYC)."]}